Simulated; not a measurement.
{"formula": "Ca4IrO6", "space_group": "R-3c", "property": "surface energy and work function", "of": {"face": "(0 1 -1 2)", "termination": "half a plane of Ca, with O at 0.60 Å beneath it as cut"}, "method": {"name": "r²SCAN on a slab", "program": "dft", "known_error": "In our r²SCAN tests on four faces of Fe and Ni, work functions were 0.25 to 1.0 eV too low, and Fe's mean surface energy matched measurement; other magnets' are untested."}, "notes": ["The slab was started in the crystal's magnetic order, and no other was tried at the face.", "The surface stress is rough: in our test on one face of a metal, it went from 0.8 to 1.9 N/m with the mesh and the thickness.", "The moments are sizes, for each element's outermost atoms, however deep those lie. Each is within a sphere whose radius is about 0.4 of its atom's shortest bond, so a change in that bond at the face changes the value by that alone.", "The cut leaves half of one plane on each side, and a face that ends in a whole plane can have very different values.", "The cut breaks 29.5 Ca–O (2.32 to 2.78 Å) bonds per nm², for the two new faces together.", "The slab is bare and stoichiometric. A learned potential (PET-OMat) chose its cut and starting positions, from which r²SCAN relaxed it. A reconstruction may have been missed, and no other thickness was tried.", "The values leave out spin–orbit coupling.", "The remaining notes are on the crystal's structure and ground state.", "The ground state's two gaps alone don't show whether spin–orbit coupling has inverted the bands.", "Without a U, r²SCAN can turn an insulating oxide or halide with moments into a metal.", "The magnetic orders were compared without spin–orbit coupling, which is strong on Ir, and can change which is lowest.", "r²SCAN can give a metal moments that are too large, or that the real one lacks, and can choose the wrong order."], "caution": "The crystal's structure or ground state is in some doubt; see the notes after the results.", "structure": {"cell": {"a": 9.328, "c": 11.144}, "sites": [["Ca", "6a", 0, 0, 0.25], ["Ca", "18e", 0.3615, 0, 0.25], ["Ir", "6b", 0, 0, 0], ["O", "36f", 0.0321, 0.1918, 0.3959]], "relaxed_in": "r²SCAN", "starting_structure": "a measured one from the Crystallography Open Database", "slab": {"atoms": 66, "thickness_A": 13.8, "surface_cell": {"a": 6.51, "b": 9.37, "gamma": 90.6}}}, "values": {"surface_energy_J_per_m2": 1.44, "work_function_eV": 1.44, "tensile_surface_stress_averaged_over_directions_N_per_m": 1.3, "outer_atoms_move_out_from_slab_middle_A": {"Ca": {"least": -0.33, "greatest": 0.05}}, "moment_within_spheres_of_topmost_atoms_μB": {"Ir": 0.45}, "their_moment_within_spheres_in_the_crystal_μB": {"Ir": 0.46}}, "ground_state": {"method": "r²SCAN", "program": "dft", "energy_above_hull_meV_per_atom": 30, "magnetic_order": "ferromagnetic", "kind_of_order_is_decided_in_this_method": false}, "notes_on_the_results": {"notes": ["The remaining notes are on the crystal's structure and ground state.", "The magnetic order is undecided, since the lowest states are too close to rank with confidence.", "A distortion to a lower symmetry strains the crystal by up to 1.0% and shifts atoms by up to 0.03 Å, which is averaged out in the structure that is given."]}, "run_times": {"this_property": ["The learned potential PET-OMat, first guess at the structure, which DFT may not use (22 atoms): 10 s on 4 vCPUs (Intel Xeon).", "The learned potential PET-OMat, screening and relaxations of candidate slabs, 4 runs: from 74 s (at most 96 atoms, 1 face) to 5.6 min (at most 96 atoms, 10 faces) on 16 vCPUs, summing to 12 min.", "r²SCAN relaxation in a fixed cell, 3 runs (spin-polarised, cell with vacuum): from 22 min (44 atoms, 36 k-points, 7 steps) to 93 min (66 atoms, 24 k-points, 21 steps) on 16 vCPUs (AMD EPYC), summing to 2.3 h.", "r²SCAN single point, 6 runs (spin-polarised): from 1.9 min (22 atoms, 810 k-points) to 27 min (66 atoms, 54 k-points, cell with vacuum) on 16 vCPUs (AMD EPYC), summing to 67 min.", "r²SCAN single point with band energies (66 atoms, 54 k-points, bands at 17 k-points, spin-polarised, cell with vacuum): 19 min on 16 vCPUs (AMD EPYC).", "Together these used 64 vCPU-hours.", "These runs were for 3 cuts of its faces together."]}}